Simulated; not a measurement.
{"formula": "Cr4V2O9", "space_group": "P-3c1", "property": "magnetic ground state among collinear orders", "method": {"name": "r²SCAN+U (U = 1 eV on Cr and 1 eV on V)", "program": "dft", "known_error": "On oxides and halides with a U in our tests, it told rightly whether a magnet has a net moment or is an antiferromagnet in 158 of 184, missed measured ordered moments by 0.3 μB on average, and gave an order to 10 of 11 that really have none. Its competing phases and elements may have used any of our builds. Put on one zero, their energies agreed within 0.13 meV per atom in nine of ten, but about one magnetic run in fifty ended in another state."}, "notes": ["The moments are spins alone, and a site's is that within a sphere whose radius is about 0.4 of its atom's shortest bond.", "A label such as Cr1 counts that element's sites, in the structure's order.", "In our tests on oxides, the gap in r²SCAN with a U missed measured ones by 0.5 eV on average, and was about as often too wide as too narrow."], "caution": "Some of these results are doubtful; see the notes after them.", "values": {"magnetic_order": "antiferromagnetic", "kind_of_order_is_decided_in_this_method": true, "net_moment_μB_per_formula_unit": 0.0, "site_moments_μB": {"Cr1": [2.4, -2.4], "Cr2": [2.41, -2.41], "V": [1.48, -1.48]}, "list_of_orders": [{"order": "the ground state's order (spins opposed in all of the Cr1–Cr2 pairs at 2.71 Å, all of the V–V pairs at 2.78 Å, all of the Cr1–Cr1 pairs at 2.93 Å, none of the Cr1–V pairs at 3.66 Å, none of the Cr1–Cr2 pairs at 3.69 Å and all of the V–V pairs at 4.04 Å)", "energy_meV_per_magnetic_atom": -25}, {"order": "spins opposed in half of the Cr1–Cr2 pairs at 2.71 Å, all of the V–V pairs at 2.78 Å, all of the Cr1–Cr1 pairs at 2.93 Å, half of the Cr1–V pairs at 3.66 Å, half of the Cr1–Cr2 pairs at 3.69 Å and all of the V–V pairs at 4.04 Å", "energy_meV_per_magnetic_atom": -24}, {"order": "spins opposed in half of the Cr1–Cr2 pairs at 2.71 Å, all of the V–V pairs at 2.78 Å, all of the Cr1–Cr1 pairs at 2.93 Å, half of the Cr1–V pairs at 3.66 Å, half of the Cr1–Cr2 pairs at 3.69 Å and none of the V–V pairs at 4.04 Å", "energy_meV_per_magnetic_atom": -23}, {"order": "parallel spins", "energy_meV_per_magnetic_atom": 0}, {"order": "Cr opposed to V (spins opposed in none of the Cr1–Cr2 pairs at 2.71 Å, none of the V–V pairs at 2.78 Å, none of the Cr1–Cr1 pairs at 2.93 Å, all of the Cr1–V pairs at 3.66 Å, none of the Cr1–Cr2 pairs at 3.69 Å and none of the V–V pairs at 4.04 Å)", "energy_meV_per_magnetic_atom": 4.1}]}, "structure": {"cell": {"a": 4.987, "c": 13.743}, "sites": [["Cr", "4d", "1/3", "2/3", 0.0134], ["Cr", "4d", "1/3", "2/3", 0.3186], ["V", "4c", 0, 0, 0.1491], ["O", "6f", 0.3064, 0, 0.25], ["O", "12g", 0.0268, 0.3635, 0.9174]], "relaxed_in": "r²SCAN+U (U = 1 eV on Cr and 1 eV on V)", "starting_structure": "a calculated one from the Alexandria database"}, "ground_state": {"method": "r²SCAN+U", "program": "dft", "energy_above_hull_meV_per_atom": 8}, "notes_on_the_results": {"notes": ["By their coarse meshes of k-points, the list's energies can be several meV off.", "Spins are opposed in all of the Cr1–Cr2 pairs at 2.68 Å and in all of the V–V pairs at 2.77 Å. The spins form alternating (012) layers, 1.4 to 2.2 Å apart.", "This is the lowest state found from 66 collinear starts. The list's distances and energies, per Cr or V atom, are from rougher runs with fewer k-points, on the structure relaxed from parallel spins. With the two compared states relaxed and with the full k-points, this state lies 32 meV per Cr or V atom below parallel spins. The list leaves out further states, from −22 up.", "The electrons with a U may settle in several states, and this is the lowest that a search found in this cell."]}}